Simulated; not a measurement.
{"formula": "LaAl3", "space_group": "P6_3/mmc", "property": "surface energy and work function", "of": {"face": "(1 0 -1 0)", "termination": "La, with Al at 0.36 Å beneath it as cut"}, "method": {"name": "r²SCAN on a slab", "program": "dft", "known_error": "In our r²SCAN tests, work functions were 0.2 eV too low on average and up to 0.7 (37 faces of 16 crystals), and five elements' mean surface energies within 21% of measurement; compounds' are untested."}, "notes": ["The surface stress is rough: in our test on one face of a metal, it went from 0.8 to 1.9 N/m with the mesh and the thickness.", "The cut breaks 26.0 La–Al (3.24 to 3.38 Å) bonds per nm², for the two new faces together.", "The slab is bare and stoichiometric. A learned potential (PET-OMat) chose its cut and starting positions, from which r²SCAN relaxed it. A reconstruction may have been missed, and no other thickness was tried."], "caution": "The crystal's structure or ground state is in some doubt; see the notes after the results.", "structure": {"cell": {"a": 6.732, "c": 4.57}, "sites": [["La", "2c", "1/3", "2/3", 0.25], ["Al", "6h", 0.8638, 0.7276, 0.25]], "relaxed_in": "r²SCAN", "starting_structure": "a calculated one from the Materials Project", "slab": {"atoms": 24, "thickness_A": 17.5, "surface_cell": {"a": 4.57, "b": 6.73, "gamma": 90.0}}}, "values": {"surface_energy_J_per_m2": 1.02, "work_function_eV": 2.8, "tensile_surface_stress_averaged_over_directions_N_per_m": 0.3, "outer_atoms_move_out_from_slab_middle_A": {"La": -0.18}}, "ground_state": {"method": "r²SCAN", "program": "dft", "energy_above_hull_meV_per_atom": 0, "magnetic_order": "none"}, "notes_on_the_results": {"notes": ["The remaining notes are on the crystal's structure and ground state.", "Learned potentials relaxed some other structures of this formula and put them higher, and DFT didn't calculate them, so one may still be lower."]}, "run_times": {"this_property": ["The learned potential PET-OMat, first guess at the structure, which DFT may not use (8 atoms): 8 s on 4 vCPUs (Intel Xeon).", "The learned potential PET-OMat, screening and relaxations of candidate slabs, 3 runs (at most 112 atoms): from 19 s (1 face) to 2.5 min (11 faces) on 16 vCPUs, summing to 3.2 min.", "r²SCAN relaxation in a fixed cell, 3 runs (24 atoms, cell with vacuum): from 12 s (36 k-points, 4 steps) to 26 s (36 k-points, 5 steps) on 16 vCPUs (AMD EPYC), summing to 64 s.", "r²SCAN single point, 3 runs (24 atoms, cell with vacuum): from 11 s to 34 s (both of those: 81 k-points) on 16 vCPUs (AMD EPYC), summing to 68 s.", "r²SCAN single point, 3 runs (8 atoms): from 14 s (1,215 k-points) to 58 s (1,296 k-points) on 4 vCPUs (AMD EPYC), summing to 1.8 min.", "Together these used 95 vCPU-minutes.", "These runs were for 3 cuts of its faces together."]}}